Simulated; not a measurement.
{"formula": "Bi2O2Se", "space_group": "I4/mmm", "property": "relaxed structure and ground state", "method": {"name": "PBE0", "program": "dft", "in_general": "The crystal is relaxed with density functional theory in a plane-wave PAW code, using PBE0, a hybrid functional with a quarter of exact exchange, with spin. DFT starts from a learned potential's guess (PET-MAD or PET-OMat) where that lies near the starting structure, and from the starting structure too where the guess goes far. A few collinear magnetic orders are tried wherever a moment survives, and the relaxation keeps the starting symmetry unless such an order lowers it. All this is at 0 K, for perfectly ordered crystals, without zero-point energy, spin–orbit coupling, a Hubbard U or long-range dispersion forces. Here r²SCAN relaxes each crystal first and searches its magnetic orders. PBE0 then relaxes it again on a coarser k-mesh, and its energy is corrected to the usual mesh by the change that r²SCAN shows between the two. In HSE06, where we tested it, that leaves an error of about 2 meV per atom in an insulator, and up to 20 in a metal. Where both functionals give a crystal no moments and a gap of over 0.15 eV, and r²SCAN shows that the coarser mesh displaces its structure, that is corrected in the same way.", "caveats": ["Here k is in the reciprocal axes of the conventional cell. PBE0 is meant for wide gaps. In our tests, those that it put under 5 eV were 0.5 eV too wide on average, though ZnO's and AgCl's were a little too narrow.", "Spin–orbit coupling, which is left out, may narrow this gap. In our tests on 266 insulators with bismuth, pooled over methods from PBE and r²SCAN to hybrids and G₀W₀, it took 0.45 eV off the gap in the median, and up to 1.7."]}, "structure": {"cell": {"a": 3.876, "c": 12.243}, "sites": [["Bi", "4e", 0, 0, 0.3523], ["O", "4d", 0, 0.5, 0.25], ["Se", "2a", 0, 0, 0]], "relaxed_in": "PBE0", "starting_structure": "a calculated one from the Materials Project", "before_relaxation": {"space_group": "I4/mmm", "cell": {"a": 3.891, "c": 12.249}, "sites": [["Bi", "4e", 0, 0, 0.3527], ["O", "4d", 0, 0.5, 0.25], ["Se", "2a", 0, 0, 0]]}}, "values": {"volume_Å3_per_atom": 18.39, "density_g_per_cm3": 9.55, "formation_energy_eV_per_atom": -0.917, "band_gap_eV": 1.75, "least_direct_gap_eV": 2.82, "magnetic_order": "none"}, "notes_on_the_results": {"notes": ["Relaxed Bi₂O₂Se: space group I4/mmm, 5 atoms in the primitive cell, 18.39 Å³ per atom, 9.55 g/cm³", "Neighbours: Bi has 4 O at 2.31 Å and 4 Se at 3.28 Å. O has 4 Bi at 2.31 Å. Se has 8 Bi at 3.28 Å. The shortest Bi–Bi distance is 3.62 Å.", "Formation energy: −0.917 eV per atom, from rhombohedral Bi (space group R-3m), O₂ molecules and trigonal Se (space group P3_121).", "Magnetism: no moments.", "r²SCAN had relaxed the crystal to 18.62 Å³ per atom.", "Band gap (PBE0): 1.75 eV, indirect, from the zone-boundary point k = (0.5, 0, 0.5) to Γ. The least direct gap is 2.82 eV, at Γ. Spin–orbit coupling, which is left out, may narrow this gap. In our tests on 266 insulators with bismuth, pooled over methods from PBE and r²SCAN to hybrids and G₀W₀, it took 0.45 eV off the gap in the median, and up to 1.7. On this structure r²SCAN's gap is 0.87 eV, and its least direct gap is 1.84 eV. Here k is in the reciprocal axes of the conventional cell. PBE0 is meant for wide gaps. In our tests, those that it put under 5 eV were 0.5 eV too wide on average, though ZnO's and AgCl's were a little too narrow."]}, "run_times": {"this_calculation": ["r²SCAN single point, 3 runs (5 atoms): from 3 s (147 k-points) to 5 s (512 k-points) on 4 vCPUs, summing to 13 s.", "r²SCAN relaxation, 2 runs (5 atoms): 10 s (243 k-points, 5 steps) and 12 s (400 k-points, 2 steps) on 4 vCPUs.", "PBE0 relaxation (5 atoms, 147 k-points, 6 steps): 9.3 min on 16 vCPUs (Intel Xeon).", "r²SCAN single point with band energies, 2 runs (5 atoms, 243 k-points): 3 s (bands at 19 k-points) and 5 s (bands at 128 k-points) on 4 vCPUs (Intel Xeon).", "PBE0 single point (5 atoms, 147 k-points): 10 s on 16 vCPUs (AMD EPYC).", "PBE0 single point with band energies (5 atoms, 147 k-points, bands at 4 k-points): 32 s on 16 vCPUs (AMD EPYC).", "Together these used 2.7 vCPU-hours."]}}